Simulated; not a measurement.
{"formula": "CsRb2MnBr5", "space_group": "I4/mcm", "property": "effective masses", "method": {"name": "r²SCAN+U+rVV10 without spin–orbit coupling or phonons, as the bare bands' conductivity masses, averaged over each edge's carriers at 300 K", "program": "The DFT code and BoltzTraP2 26.3.1"}, "notes": ["A carrier's mass is the harmonic mean over directions.", "The distance to the next band is the least at one k-point, among the states within 0.1 eV of the edge.", "The moments are held in their order, which a real crystal may have lost at 300 K. Another order, even of nearly the same energy, can halve or double a heavy mass.", "These masses can depend strongly on the U, and with the same U two codes differed by a quarter in one of our tests. Real carriers in such a crystal may hop as small polarons, which are left out.", "Coordinates of k are in the reciprocal axes of the conventional cell.", "The remaining notes are on the crystal's structure and ground state.", "In our tests on five chlorides and bromides, the gap in r²SCAN with a U was up to 1.5 eV too narrow.", "r²SCAN+U+rVV10 can choose the wrong magnetic order, or give one to a crystal that really has none."], "caution": "Some of these results are doubtful; see the notes after them.", "structure": {"cell": {"a": 9.164, "c": 15.219}, "sites": [["Cs", "4a", 0, 0, 0.25], ["Rb", "8h", 0.1564, 0.6564, 0], ["Mn", "4b", 0, 0.5, 0.25], ["Br", "4c", 0, 0, 0], ["Br", "16l", 0.1504, 0.6504, 0.3523]], "relaxed_in": "r²SCAN+U+rVV10 (U = 1.7 eV on Mn)", "starting_structure": "a calculated one from the Alexandria database"}, "values": {"electron_mass_mₑ": 3.9, "electron_masses_by_direction_mₑ": {"in the ab plane": 3.9, "along c": 3.7}, "electron_density_of_states_mass_mₑ": 1.6, "effective_density_of_conduction_states_at_300_K_per_cm3": 5.1e+19, "conduction_bottom_at": "Γ", "distance_to_the_next_conduction_band_of_its_spin_eV": 0.03, "hole_mass_mₑ": 5.9, "hole_masses_by_direction_mₑ": {"in the ab plane": 9.6, "along c": 3.3}, "hole_density_of_states_mass_mₑ": 4.3, "effective_density_of_valence_states_at_300_K_per_cm3": 2.2e+20, "valence_top_at": "zone-boundary point k = (0, 0, 1)", "distance_to_the_next_valence_band_of_its_spin_eV": 0.0}, "ground_state": {"method": "r²SCAN+U+rVV10", "program": "dft", "energy_above_hull_meV_per_atom": 7, "magnetic_order": "antiferromagnetic", "kind_of_order_is_decided_in_this_method": false}, "notes_on_the_results": {"notes": ["The remaining notes are on the crystal's structure and ground state.", "The magnetic order is undecided, since the lowest states are too close to rank with confidence.", "The gap depends on the order: in r²SCAN+U+rVV10 and on the same k-points, another state, with a net moment of 5.0 μB per formula unit, has a gap that is 0.14 eV narrower."], "on_the_method": {"known_error": "We have no test on magnets or on bands as narrow as its electrons' and holes', whose masses depend strongly on the functional and the U, and whose real carriers often hop as small polarons."}}, "run_times": {"this_property": ["r²SCAN+U+rVV10 single point with band energies, 5 runs (18 atoms, 75 k-points, spin-polarised): from 46 s (bands at 18 k-points) to 6.4 min (bands at 320 k-points) on 16 vCPUs (Intel Xeon), summing to 15 min.", "BoltzTraP2, band interpolation and Boltzmann transport (18 atoms, 24 bands, 141 irreducible k-points): 8 s on 4 vCPUs (AMD EPYC).", "Together these used 4.0 vCPU-hours."]}}